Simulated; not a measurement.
{"formula": "Sc2Ru2Al", "space_group": "Immm", "property": "relaxed structure and formation energy", "method": {"name": "r²SCAN", "program": "dft", "known_error": "On alloys and other crystals with few anions or none in our tests, it missed measured formation enthalpies by 0.05 eV per atom and volumes by 1.5% on average. Its competing phases and elements may have used any of our builds. Put on one zero, their energies agreed within 0.13 meV per atom in nine of ten, but about one magnetic run in fifty ended in another state."}, "notes": ["A learned potential took the relaxation's first steps, and DFT finished it. No distortion of lower symmetry was looked for, except any that an order of spins or orbitals brings, so the crystal may be unstable against one.", "The hull is built from a list of measured and predicted phases of these elements, in the same method. Most of those were relaxed by a learned potential and then loosely by DFT, which in a few left the potential's cell as it was.", "In our tests the cohesive energies of 22 transition metals missed by 0.4 eV per atom on average, and a compound carries its elements' errors in proportion.", "The states at the Fermi level are averaged over about 0.1 eV.", "The formation energy is relative to hcp Sc (ferromagnetic in r²SCAN, unlike the real metal; the moments lower that metal by about 40 meV per Sc atom), hcp Ru and fcc Al.", "Our list of phases has no other structure of this formula, so none was compared."], "structure": {"cell": {"a": 4.054, "b": 5.569, "c": 7.777}, "sites": [["Sc", "4i", 0, 0, 0.2922], ["Ru", "4g", 0, 0.2753, 0], ["Al", "2b", 0, 0.5, 0.5]], "relaxed_in": "r²SCAN", "before_relaxation": {"source": "a calculated one from the Alexandria database", "space_group": "Immm", "cell": {"a": 4.032, "b": 5.649, "c": 7.812}, "sites": [["Sc", "4i", 0, 0, 0.2931], ["Ru", "4g", 0, 0.2742, 0], ["Al", "2b", 0, 0.5, 0.5]]}}, "values": {"formation_energy_eV_per_atom": -0.554, "energy_above_hull_meV_per_atom": 95, "cohesive_energy_eV_per_atom": 5.4, "band_gap_eV": 0.0, "states_at_fermi_level_per_eV_per_atom": 0.63, "unenhanced_sommerfeld_coefficient_mJ_per_K2_per_mol_of_atoms": 1.48, "density_g_per_cm3": 6.04, "volume_Å3_per_atom": 17.55, "magnetic_order": "none", "dimensions_of_bonding": 3, "is_polar": false, "nearest_neighbours_Å": {"Ru–Ru": 2.5, "Ru–Al": 2.54, "Sc–Ru": 2.74}, "neighbours": {"Sc": "6 Ru (2 at 2.74 and 4 at 2.88 Å), 4 Al (2 at 3.05 and 2 at 3.22 Å) and 5 Sc (1 at 3.23 and 4 at 3.51 Å)", "Ru": "2 Ru at 2.50 and 3.07 Å, 2 Al at 2.54 Å and 6 Sc (2 at 2.74 and 4 at 2.88 Å)", "Al": "4 Ru at 2.54 Å and 8 Sc (4 at 3.05 and 4 at 3.22 Å)"}, "lowest_mixture_of_other_formulas": [{"formula": "Sc6Ru5Al", "space_group": "Immm", "share_of_atoms": 0.733, "formation_energy_eV_per_atom": -0.613, "structure_is_from": "Alexandria"}, {"formula": "Ru2Al3", "space_group": "I4/mmm", "share_of_atoms": 0.167, "formation_energy_eV_per_atom": -0.766, "structure_is_from": "the Materials Project"}, {"formula": "Sc6Ru5Al7", "space_group": "P6_3/mcm", "share_of_atoms": 0.1, "formation_energy_eV_per_atom": -0.714, "structure_is_by_analogy": true}], "energy_above_that_mixture_meV_per_atom": 95}, "notes_on_the_results": {"notes": ["No lower state came from starting with parallel or opposed spins. The first, coarse run had moments, which died in the relaxation."]}, "run_times": {"relaxation_and_ground_state": ["The learned potential PET-MAD, first guess at the structure, which DFT may not use (5 atoms): 12 s on 4 vCPUs (Intel Xeon).", "r²SCAN single point, 10 runs: from 5 s (5 atoms, 128 k-points, spin-polarised) to 47 s (10 atoms, 250 k-points, spin-polarised, light settings) on 4 vCPUs, summing to 3.0 min.", "r²SCAN single point, 2 runs (10 atoms, 250 k-points, spin-polarised, light settings): 15 to 23 s each on 16 vCPUs (Intel Xeon).", "r²SCAN relaxation, 2 runs (5 atoms, 576 k-points, spin-polarised, 7 steps): 17 to 26 s each on 16 vCPUs (Intel Xeon).", "r²SCAN single point with band energies (5 atoms, 576 k-points, bands at 356 k-points): 32 s on 4 vCPUs (Intel Xeon).", "Together these used 37 vCPU-minutes."]}}